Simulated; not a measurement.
{"formula": "Ag2CdZn3Ga2S8", "space_group": "P1", "property": "Seebeck coefficient against doping and temperature", "of": {"carriers": "holes"}, "method": {"name": "Boltzmann equation at a constant relaxation time, on HSE06's bands with spin–orbit coupling, as our own script fitted them to its levels and r²SCAN's", "program": "The DFT code and BoltzTraP2 26.3.1"}, "notes": ["BoltzTraP2 interpolated the bands from 227 k-points that symmetry leaves distinct, and misses further points near the edges by about 1 meV.", "Each mass is that of one parabolic band with as many holes and the same conductivity or Seebeck coefficient.", "The values without an axis are for grains of all orientations side by side. In so low a symmetry the axes are the conductivity's principal ones, which are found anew at each doping and temperature.", "While one sign of carrier conducts, the coefficient depends on how the relaxation time changes with energy, and not on its length. The second set of values has scattering in proportion to the density of states, which in doped crystals missed measurements by more, nearly always falling short, and sometimes had the wrong sign.", "Doping only moves the Fermi level in the static crystal's bands, which is crude at 10²¹ per cm³. Phonon drag and polarons are left out, and whether the crystal can be so doped or so heated isn't calculated.", "The remaining notes are on the crystal's structure and ground state.", "r²SCAN puts Cu's and Ag's filled d levels too high, so such a compound's gap is typically 0.6 to 1.1 eV too narrow, and can close."], "caution": "Some of these results are doubtful; see the notes after them.", "values": {"net_doping_per_cm3": [1e+18, 1e+19, 1e+20, 1e+21], "seebeck_coefficient_microvolt_per_K": {"300 K": [546, 352, 182, 73], "600 K": [673, 476, 285, 123], "900 K": [734, 536, 340, 158]}, "seebeck_coefficient_with_scattering_by_density_of_states_microvolt_per_K": {"300 K": [450, 257, 100, 23], "600 K": [575, 378, 192, 55], "900 K": [646, 448, 255, 88]}, "seebeck_coefficient_by_axis_microvolt_per_K": {"best conducting": {"300 K": [512, 319, 156, 67], "600 K": [644, 447, 259, 142], "900 K": [712, 514, 320, 173]}, "second": {"300 K": [583, 386, 199, 88], "600 K": [680, 482, 288, 116], "900 K": [736, 538, 361, 156]}, "third": {"300 K": [578, 383, 207, 64], "600 K": [705, 507, 314, 109], "900 K": [756, 558, 340, 144]}}, "conductivity_over_relaxation_time_1e18_per_ohm_m_s": {"300 K": [0.024, 0.23, 2.1, 17], "600 K": [0.019, 0.19, 1.8, 15], "900 K": [0.015, 0.15, 1.5, 13]}, "conductivity_over_relaxation_time_by_axis_1e18_per_ohm_m_s": {"best conducting": {"300 K": [0.036, 0.35, 2.8, 17], "600 K": [0.022, 0.22, 2.0, 16], "900 K": [0.016, 0.16, 1.5, 14]}, "second": {"300 K": [0.019, 0.2, 2.0, 17], "600 K": [0.018, 0.18, 1.8, 15], "900 K": [0.015, 0.15, 1.5, 12]}, "third": {"300 K": [0.016, 0.16, 1.6, 16], "600 K": [0.016, 0.16, 1.6, 14], "900 K": [0.015, 0.15, 1.5, 12]}}, "fermi_level_below_the_valence_band_top_eV": {"300 K": [-0.1, -0.03, 0.04, 0.17], "600 K": [-0.26, -0.14, -0.02, 0.15], "900 K": [-0.46, -0.29, -0.1, 0.11]}, "conductivity_mass_in_electron_masses": {"300 K": [1.2, 1.2, 1.3, 1.7], "600 K": [1.5, 1.5, 1.6, 1.9], "900 K": [1.9, 1.9, 1.9, 2.2]}, "seebeck_mass_in_electron_masses": {"300 K": [1.5, 1.5, 1.8, 2.5], "600 K": [2.0, 2.0, 2.1, 2.3], "900 K": [2.2, 2.2, 2.2, 2.2]}, "highest_power_factor_over_relaxation_time_1e10_W_per_m_K2_s": {"300 K": 9.1, "600 K": 23, "900 K": 32}, "doping_at_that_power_factor_per_cm3": {"300 K": 8e+20, "600 K": 7e+20, "900 K": 9e+20}, "seebeck_coefficient_at_that_power_factor_microvolt_per_K": {"300 K": 82, "600 K": 145, "900 K": 170}, "with_a_coefficient_of_at_least_100_microvolt_per_K": {"highest_power_factor_over_relaxation_time_1e10_W_per_m_K2_s": {"300 K": 8.9}, "doping_at_that_power_factor_per_cm3": {"300 K": 5e+20}, "seebeck_coefficient_at_that_power_factor_microvolt_per_K": {"300 K": 101}}, "gap_of_these_bands_eV": 2.66}, "structure": {"cell": {"a": 6.421, "b": 6.683, "c": 7.917, "alpha": 90.15, "beta": 90.03, "gamma": 89.86}, "sites": [["Ag", "1a", 0, 0, 0], ["Ag", "1a", 0.4882, 0.3203, 0.515], ["Cd", "1a", 0.9903, 0.4999, 0.2605], ["Zn", "1a", 0.4889, 0.8412, 0.2557], ["Zn", "1a", 0.4868, 0.833, 0.7584], ["Zn", "1a", 0.9888, 0.4995, 0.7581], ["Ga", "1a", 0.4896, 0.3445, 1.0032], ["Ga", "1a", 0.985, 0.9879, 0.5137], ["S", "1a", 0.3424, 0.9647, 0.5087], ["S", "1a", 0.3532, 0.5067, 0.775], ["S", "1a", 0.3851, 0.5047, 0.2431], ["S", "1a", 0.3915, 0.0129, 0.0058], ["S", "1a", 0.8438, 0.3524, 0.9934], ["S", "1a", 0.8523, 0.8547, 0.2726], ["S", "1a", 0.8528, 0.823, 0.7412], ["S", "1a", 0.8839, 0.3138, 0.5241]], "relaxed_in": "r²SCAN", "starting_structure": "a calculated one from the Materials Project"}, "ground_state": {"method": "r²SCAN", "program": "dft", "energy_above_hull_meV_per_atom": 8, "magnetic_order": "none"}, "notes_on_the_results": {"notes": ["The bands are r²SCAN's, corrected by a fit to HSE06's own levels at 37 k-points. Near the edges the fit misses a point that is left out of it by about 2 meV, on average.", "The bands have a gap of 2.66 eV, against a gap of 2.00 eV in r²SCAN with spin–orbit coupling.", "Within 0.3 eV of their top, the valence bands have maxima at Γ (one valley), at Γ (one valley, 0.05 eV lower) and at Γ (one valley, 0.13 eV lower).", "The highest power factor is sought among the dopings of 10¹⁷ to 10²¹ per cm³ that give the coefficient the carriers' own sign, and leave the Fermi level within 0.5 eV of the gap. At 300 K its coefficient is under 100 μV/K in size, so the carriers' own conduction of heat would leave a poor thermoelectric."], "on_the_method": {"known_error": "In our only tests with gaps over 1 eV in r²SCAN, on three oxides and TiCoSb, whose gaps reach 2.2 eV, it fell short of all 14 measured coefficients, typically by a third."}}, "run_times": {"this_property": ["r²SCAN+SOC single point with band energies, 6 runs (16 atoms, 36 k-points): from 35 s (bands at 7 k-points) to 93 s (bands at 80 k-points) on 16 vCPUs (AMD EPYC), summing to 6.3 min.", "Gaussian-process model of a hybrid's correction to the bands, 3 runs: 2 to 3 s each on 4 vCPUs (AMD EPYC), summing to 7 s.", "HSE06+SOC single point with band energies, 3 runs (16 atoms, 12 k-points, light settings): from 2.4 min (bands at 9 k-points) to 3.5 min (bands at 12 k-points) on 32 vCPUs (AMD EPYC), summing to 8.6 min.", "BoltzTraP2, band interpolation and Boltzmann transport (16 atoms, 16 bands, 227 irreducible k-points): 25 s on 4 vCPUs (AMD EPYC).", "BoltzTraP2, band interpolation and search for valleys (16 atoms, 16 bands, 227 irreducible k-points): 15 s on 4 vCPUs (AMD EPYC).", "Together these used 6.3 vCPU-hours."]}}